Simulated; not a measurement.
{"formula": "GaF3", "space_group": "R-3c", "property": "an insulator's quasiparticle gap, with spin–orbit coupling", "method": {"name": "G₀W₀ with spin–orbit coupling, starting from the crystal as relaxed in r²SCAN", "program": "dft", "run_in": "G₀W₀ with spin–orbit coupling", "as_run": ["G₀W₀ from r²SCAN, by the DFT code, on the structure that r²SCAN relaxed in the DFT code, with the screening's full dependence on frequency and without phonons. Each band edge is then moved as spin–orbit coupling moves it in r²SCAN."], "by_quantity": ["band gap, least direct gap: G₀W₀ from r²SCAN, plus r²SCAN's shift by spin–orbit coupling"], "in_general": "One step of many-body perturbation theory corrects the band edges, usually r²SCAN's. With elements beyond Ni, each then moves as spin–orbit coupling moves it in r²SCAN. Excitons and phonons are left out. On 23 heavy-atom crystals it missed measured gaps by 0.2 eV on average and 0.9 at worst, mostly too wide. Beyond those, CsF's was 0.8 too narrow. Copper's filled d levels make gaps about 1 eV too narrow, probably partly because our basis is incomplete. The DFT code calculates the quasiparticle levels, and r²SCAN's with and without the coupling. Our own scripts extrapolate the first in plane waves and k-points, interpolate them onto the crystal's denser bands, and add the coupling's effect.", "caveats": ["Leaving out phonons usually makes such a gap too wide, but G₀W₀ itself can fall short here, and the two errors then partly cancel: against measured gaps with the phonons' narrowing removed, G₀W₀ from r²SCAN was 0.3 eV too narrow in MgO and 0.9 in LiF.", "No parameter was fitted to measurement, but r²SCAN is G₀W₀'s usual start here because it came nearest to measured gaps in tests, which may have included this crystal."]}, "notes": ["G₀W₀ from r²SCAN, by the DFT code, on the structure that r²SCAN relaxed in the DFT code, with the screening's full dependence on frequency and without phonons. Each band edge is then moved as spin–orbit coupling moves it in r²SCAN.", "Leaving out phonons usually makes such a gap too wide, but G₀W₀ itself can fall short here, and the two errors then partly cancel: against measured gaps with the phonons' narrowing removed, G₀W₀ from r²SCAN was 0.3 eV too narrow in MgO and 0.9 in LiF."], "caution": "Some of these results are doubtful; see the notes after them.", "values": {"band_gap_by_G₀W₀_plus_r²SCAN's_shift_by_spin–orbit_coupling_in_eV": 10.19, "least_direct_gap_by_G₀W₀_plus_r²SCAN's_shift_by_spin–orbit_coupling_in_eV": 10.22, "excess_of_the_least_direct_gap_over_the_band_gap_by_G₀W₀_plus_r²SCAN's_shift_by_spin–orbit_coupling_in_eV": 0.03}, "structure": {"cell": {"a": 4.937, "c": 13.103}, "sites": [["Ga", "6b", 0, 0, 0], ["F", "18e", 0.3807, 0, 0.25]], "relaxed_in": "r²SCAN", "starting_structure": "a measured one from the Crystallography Open Database"}, "notes_on_the_results": {"notes": ["Band gap in G₀W₀, with spin–orbit coupling: 10.19 eV, indirect, from a point near k = (0.15, 0.11, 0.04) to Γ. The least direct gap is 10.22 eV, at Γ. Other k-points, in another valley or along a flat band, lie so near an edge in energy that whether the gap is direct is too close to tell. Taken at face value, the valence band is 0.02 eV lower at the zone-boundary point k = (0, 0.5, 1) than at a point near k = (0.15, 0.11, 0.04). Here k is in the reciprocal axes of the conventional cell. Without the coupling the band gap is 10.19 eV. The steps and the error that follow are of that gap.", "In r²SCAN, G₀W₀'s two edge states lie 6.22 eV apart. With bare exact exchange in place of r²SCAN's exchange and correlation they would lie 18.6 eV apart, so screening takes back 8.4 eV. The quasiparticles' weights Z are 0.81 at the top and 0.88 at the bottom.", "Convergence: 64 k-points, with the screening and the empty bands cut off at 100 eV, give an unconverged 9.67 eV. Extrapolating the mesh, from 27 and 64 points, changes that by −0.02 eV. Extrapolating the basis, by runs with harder PAW files and cutoffs of up to 400 eV on a coarser mesh, and by a remainder that is fitted to higher cutoffs in small cells, changes it by +0.54 eV. An edge lies between the mesh's points, where the correction is interpolated. The numerical error is about ±0.10 eV, mostly from the basis."], "on_the_method": {"caveats": ["An edge lies between the mesh's points, where the correction is interpolated. The numerical error is about ±0.10 eV, mostly from the basis."], "uncertainty_of_the_calculation": {"band gap": "0.1 eV"}}}, "run_times": {"this_calculation": ["G₀W₀@r²SCAN quasiparticle energies with their ground state, 5 runs (8 atoms): from 16 s (2×2×2 k-mesh, 243 bands, 100 eV screening cutoff) to 3.1 min (4×4×4 k-mesh, 243 bands, 100 eV screening cutoff) on 4 vCPUs, summing to 7.6 min.", "G₀W₀@r²SCAN quasiparticle energies with their ground state (8 atoms, 2×2×2 k-mesh, 1,717 bands, 400 eV screening cutoff): 4.8 min on 16 vCPUs (AMD EPYC).", "r²SCAN single point with band energies, 2 runs (8 atoms, 100 k-points): 2 s (bands at 14 k-points) and 3 s (bands at 2 k-points) on 4 vCPUs.", "r²SCAN+SOC single point with band energies (8 atoms, 100 k-points, with a search for the band edges over many further k-points): 28 s on 16 vCPUs (Intel Xeon).", "Together these used 1.9 vCPU-hours."]}}